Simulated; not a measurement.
{"formula": "CdIrAsO6", "space_group": "P-31c", "property": "Bader charges", "method": {"name": "r²SCAN, with Bader's analysis of the density", "program": "our DFT code", "known_error": "In our tests on over 100 crystals, our DFT code's and VASP's mean charges of an element differed by 0.01 e in the median, and by about 0.3 e at most, in perchlorates, where our DFT code's match a calculation with all the electrons."}, "notes": ["A Bader charge is not an oxidation state: in a salt it's usually smaller, and in an alloy it also counts how the atoms share the space.", "Our own script averages the atoms' charges, and gives any maximum of the density on a bond between two like atoms of a non-metal or metalloid to those atoms.", "Electrons between the atoms, as in an electride, count as an atom's unless the density has a maximum there.", "The values leave out spin–orbit coupling.", "The remaining notes are on the crystal's structure and ground state.", "Without a U, r²SCAN can turn an insulating oxide or halide with moments into a metal.", "The magnetic orders were compared without spin–orbit coupling, which is strong on Ir, and can change which is lowest.", "r²SCAN can give a metal moments that are too large, or that the real one lacks, and can choose the wrong order."], "caution": "The crystal's structure or ground state is in some doubt; see the notes after the results.", "structure": {"cell": {"a": 5.047, "c": 9.566}, "sites": [["Cd", "2b", 0, 0, 0], ["Ir", "2c", "1/3", "2/3", 0.25], ["As", "2d", "2/3", "1/3", 0.25], ["O", "12i", 0.0162, 0.3764, 0.6429]], "relaxed_in": "r²SCAN", "starting_structure": "a calculated one from the Alexandria database"}, "values": {"mean_charges_e": {"Cd": 1.45, "Ir": 2.05, "As": 2.8, "O": -1.05}, "mean_basin_volumes_Å3": {"Cd": 14.4, "Ir": 11.6, "As": 6.1, "O": 12.2}}, "ground_state": {"method": "r²SCAN", "program": "our DFT code", "energy_above_hull_meV_per_atom": 49, "magnetic_order": "antiferromagnetic"}, "notes_on_the_results": {"notes": ["The remaining notes are on the crystal's structure and ground state.", "The Ir ions lie on a symmetry axis and, by a rough count from the net moment, may have their d level partly filled. Uniform strains that split it led to no clearly lower state, but no run started from a Jahn–Teller distortion that alternates from ion to ion. So r²SCAN could have missed a gap that needs such a distortion, or an order of the orbitals or charges.", "Spin–orbit coupling takes the ground state's density of states at the Fermi level from 0.17 to 0.24 per eV per atom.", "By the formula's charges, its Ir has four 5d electrons, and in an octahedron spin–orbit coupling usually leaves such an ion with no moment (J = 0). So the real crystal may well have no moments on Ir, and no order of them. In our tests K₂OsBr₆ and Ba₂YIrO₆ kept their moments even with the coupling, though both are really non-magnetic (Warzanowski et al., doi:10.1103/PhysRevB.108.125120, 2023; and Hammerath et al., arXiv:1707.06027, 2017)."]}, "run_times": {"this_property": ["Our DFT code, r²SCAN single point with Bader charges (18 atoms, 600 k-points, spin-polarised): 74 s on 16 vCPUs (Intel Xeon)."]}}